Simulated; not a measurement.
{"formula": "Li2Sn(OH)6", "space_group": "P2_1/c", "property": "phonon spectrum", "method": {"name": "harmonic phonons by finite displacements in r²SCAN", "program": "The DFT code for the forces and phonopy 4.13 for the interpolation, with our own scripts for the force constants and sums", "known_error": "In our tests of r²SCAN on insulators without moments, the highest optical frequency at Γ, without any longitudinal shift, was typically 1.3% from the measured one (91 crystals) and the entropy at 298 K 1.2% (62), with nine in ten within about 6 and 4%, but one soft polar mode was 30% too low."}, "notes": ["The force constants are from frozen waves at 8 distinct wavevectors, on a superlattice that is at least 10 Å across.", "The LO–TO splitting is from Born charges and ε∞ found by perturbation theory with r²SCAN.", "The optical frequencies at Γ are without the shift of the longitudinal modes.", "The sums over the modes are given whether or not the crystal survives to each temperature, and leave out anharmonicity and thermal expansion.", "An instability between the calculated wavevectors could be missed, as could a weak one to a uniform strain.", "The Debye temperature is that of a Debye spectrum with the same mean frequency, and can lie far from the usual one, which rests on the sound waves.", "The dispersion's lines are in the reciprocal axes of the conventional cell, and run from Γ up to the wave that doubles the primitive cell. A point with * is interpolated, which is least sure for the lowest branches, and can make a real mode imaginary. At ζ = 0 the longitudinal modes have their shift for that direction.", "Wavevectors q are in the reciprocal axes of the conventional cell.", "The values leave out spin–orbit coupling.", "The remaining notes are on the crystal's structure and ground state.", "The gap in r²SCAN is typically 20 to 30% too narrow, by our tests."], "structure": {"cell": {"a": 5.147, "b": 5.412, "c": 9.969, "beta": 113.88}, "sites": [["Li", "4e", 0.4434, 0.2438, 0.8447], ["Sn", "2a", 0, 0, 0], ["O", "4e", 0.0884, 0.2409, 0.8649], ["O", "4e", 0.2393, 0.7288, 0.9532], ["O", "4e", 0.387, 0.0911, 0.1645], ["H", "4e", 0.0565, 0.7425, 0.7349], ["H", "4e", 0.1575, 0.5627, 0.9314], ["H", "4e", 0.5003, 0.18, 0.1213]], "relaxed_in": "r²SCAN", "starting_structure": "a measured one from the Crystallography Open Database"}, "values": {"has_imaginary_modes": false, "highest_frequency_cm-1": 3633, "optical_frequencies_at_gamma_cm-1": [83, 87, 96, 125, 127, 162, 174, 179, 199, 219, 219, 227, 232, 239, 242, 265, 268, 277, 278, 282, 297, 300, 303, 306, 309, 325, 328, 334, 339, 339, 351, 426, 436, 463, 465, 466, 467, 476, 481, 491, 492, 494, 500, 506, 514, 540, 546, 549, 560, 567, 581, 591, 617, 631, 638, 771, 786, 816, 824, 850, 904, 915, 927, 933, 948, 966, 983, 1006, 1026, 1031, 1033, 1096, 1105, 1106, 1124, 3419, 3421, 3421, 3424, 3447, 3458, 3459, 3473, 3597, 3600, 3606, 3627], "highest_longitudinal_frequency_at_gamma_cm-1": 3633, "frequencies_at_zone_boundary_cm-1": {"q = (0, 0, 1/2)": [52, 52, 58, 58, 88, 88, 137, 137, 149, 149, 197, 197, 223, 223, 230, 230, 236, 236, 263, 263, 279, 279, 297, 297, 301, 301, 315, 315, 328, 328, 341, 341, 345, 345, 429, 429, 460, 460, 472, 472, 476, 476, 489, 489, 500, 500, 517, 517, 548, 548, 554, 554, 578, 578, 623, 623, 652, 652, 778, 778, 822, 822, 870, 870, 927, 927, 942, 942, 974, 974, 1018, 1018, 1036, 1036, 1100, 1100, 1127, 1127, 3419, 3419, 3423, 3423, 3450, 3450, 3469, 3469, 3601, 3601, 3631, 3631], "q = (0, 1/2, 1/2)": [69, 69, 79, 79, 118, 118, 137, 137, 181, 181, 184, 184, 225, 225, 232, 232, 249, 249, 262, 262, 269, 269, 287, 287, 288, 288, 315, 315, 318, 318, 350, 350, 377, 377, 432, 432, 461, 461, 469, 469, 482, 482, 486, 486, 515, 515, 526, 526, 546, 546, 554, 554, 571, 571, 611, 611, 638, 638, 798, 798, 803, 803, 895, 895, 914, 914, 939, 939, 969, 969, 1025, 1025, 1038, 1038, 1096, 1096, 1115, 1115, 3424, 3424, 3428, 3428, 3462, 3462, 3480, 3480, 3605, 3605, 3616, 3616], "q = (0, 1/2, 0)": [70, 70, 84, 84, 106, 106, 137, 137, 181, 181, 192, 192, 206, 206, 244, 244, 247, 247, 258, 258, 280, 280, 285, 285, 293, 293, 306, 306, 323, 323, 346, 346, 379, 379, 433, 433, 459, 459, 474, 474, 478, 478, 494, 494, 508, 508, 529, 529, 548, 548, 554, 554, 569, 569, 602, 602, 644, 644, 794, 794, 806, 806, 894, 894, 916, 916, 938, 938, 973, 973, 1020, 1020, 1041, 1041, 1094, 1094, 1115, 1115, 3424, 3424, 3428, 3428, 3460, 3460, 3485, 3485, 3599, 3599, 3618, 3618], "q = (1/2, 0, 0)": [72, 79, 82, 91, 126, 136, 137, 142, 156, 163, 164, 189, 192, 206, 215, 225, 226, 233, 241, 244, 270, 281, 282, 292, 297, 308, 311, 313, 326, 327, 339, 343, 350, 362, 442, 444, 453, 462, 466, 470, 471, 481, 501, 503, 512, 525, 529, 530, 542, 544, 549, 570, 577, 582, 603, 618, 631, 636, 785, 812, 813, 816, 856, 863, 913, 921, 942, 962, 987, 1019, 1019, 1020, 1028, 1042, 1093, 1099, 1110, 1111, 3424, 3426, 3434, 3438, 3455, 3465, 3468, 3471, 3597, 3605, 3605, 3618], "q = (1/2, 0, 1/2)": [74, 74, 94, 94, 120, 120, 149, 149, 154, 154, 161, 161, 203, 203, 225, 225, 232, 232, 252, 252, 264, 264, 293, 293, 301, 301, 314, 314, 319, 319, 346, 346, 357, 357, 443, 443, 455, 455, 473, 473, 476, 476, 495, 495, 515, 515, 536, 536, 545, 545, 565, 565, 573, 573, 614, 614, 629, 629, 798, 798, 813, 813, 863, 863, 913, 913, 955, 955, 998, 998, 1022, 1022, 1040, 1040, 1098, 1098, 1107, 1107, 3424, 3424, 3438, 3438, 3461, 3461, 3470, 3470, 3601, 3601, 3611, 3611], "q = (1/2, 1/2, 1/2)": [92, 92, 103, 103, 128, 128, 156, 156, 168, 168, 173, 173, 200, 200, 215, 215, 227, 227, 272, 272, 274, 274, 291, 291, 295, 295, 321, 321, 330, 330, 340, 340, 352, 352, 457, 457, 466, 466, 470, 470, 486, 486, 490, 490, 524, 524, 525, 525, 541, 541, 563, 563, 575, 575, 607, 607, 632, 632, 784, 784, 798, 798, 900, 900, 904, 904, 954, 954, 973, 973, 1030, 1030, 1037, 1037, 1092, 1092, 1114, 1114, 3423, 3423, 3426, 3426, 3463, 3463, 3489, 3489, 3603, 3603, 3610, 3610], "q = (1/2, 1/2, 0)": [92, 92, 105, 105, 122, 122, 160, 160, 169, 169, 173, 173, 199, 199, 220, 220, 231, 231, 264, 264, 282, 282, 282, 282, 296, 296, 319, 319, 332, 332, 341, 341, 354, 354, 453, 453, 466, 466, 474, 474, 478, 478, 500, 500, 519, 519, 531, 531, 542, 542, 550, 550, 579, 579, 607, 607, 638, 638, 784, 784, 798, 798, 899, 899, 905, 905, 950, 950, 977, 977, 1028, 1028, 1038, 1038, 1090, 1090, 1116, 1116, 3423, 3423, 3426, 3426, 3462, 3462, 3489, 3489, 3601, 3601, 3613, 3613]}, "dispersion_cm-1": {"(ζ, 0, 0)": {"ζ = 0": [0, 0, 0, 83, 87, 96, 125, 127, 162, 174, 179, 199, 219, 219, 227, 235, 239, 245, 265, 268, 277, 279, 282, 300, 302, 303, 306, 309, 328, 334, 336, 339, 344, 351, 426, 436, 463, 465, 467, 476, 481, 490, 491, 494, 494, 504, 506, 514, 544, 549, 560, 567, 581, 586, 603, 617, 631, 638, 786, 788, 816, 824, 850, 904, 915, 927, 933, 948, 983, 997, 1006, 1026, 1031, 1036, 1096, 1106, 1109, 1124, 3419, 3421, 3424, 3447, 3451, 3458, 3459, 3476, 3597, 3604, 3606, 3627], "ζ = 1/4*": [47, 53, 75, 93, 93, 122, 123, 141, 154, 168, 181, 184, 199, 214, 224, 229, 235, 244, 248, 265, 266, 281, 290, 294, 297, 298, 304, 317, 322, 331, 341, 342, 349, 358, 435, 440, 454, 459, 470, 478, 481, 483, 489, 492, 507, 518, 520, 525, 543, 545, 551, 572, 576, 587, 599, 620, 625, 645, 786, 792, 817, 818, 855, 882, 919, 921, 939, 956, 984, 1003, 1010, 1025, 1034, 1039, 1096, 1102, 1111, 1116, 3422, 3423, 3429, 3442, 3455, 3457, 3464, 3475, 3597, 3605, 3606, 3623], "ζ = 1/2": [72, 79, 82, 91, 126, 136, 137, 142, 156, 163, 164, 189, 192, 206, 215, 225, 226, 233, 241, 244, 270, 281, 282, 292, 297, 308, 311, 313, 326, 327, 339, 343, 350, 362, 442, 444, 453, 462, 466, 470, 471, 481, 501, 503, 512, 525, 529, 530, 542, 544, 549, 570, 577, 582, 603, 618, 631, 636, 785, 812, 813, 816, 856, 863, 913, 921, 942, 962, 987, 1019, 1019, 1020, 1028, 1042, 1093, 1099, 1110, 1111, 3424, 3426, 3434, 3438, 3455, 3465, 3468, 3471, 3597, 3605, 3605, 3618]}, "(0, ζ, 0)": {"ζ = 0": [0, 0, 0, 83, 87, 96, 125, 127, 162, 174, 180, 199, 219, 220, 232, 239, 242, 246, 265, 268, 278, 280, 282, 297, 300, 303, 306, 309, 325, 332, 334, 339, 339, 391, 426, 436, 463, 465, 466, 470, 476, 491, 492, 493, 496, 500, 506, 514, 540, 546, 558, 567, 581, 582, 591, 617, 638, 663, 771, 788, 816, 824, 850, 907, 915, 927, 933, 948, 966, 1001, 1006, 1026, 1031, 1033, 1096, 1105, 1111, 1124, 3419, 3421, 3421, 3441, 3447, 3458, 3473, 3493, 3597, 3600, 3613, 3627], "ζ = 1/4*": [35, 46, 68, 84, 97, 110, 116, 152, 163, 180, 183, 194, 211, 215, 234, 236, 245, 253, 265, 266, 268, 274, 293, 295, 297, 297, 303, 315, 316, 330, 339, 342, 360, 386, 431, 435, 457, 462, 470, 471, 480, 482, 493, 493, 501, 508, 514, 523, 544, 545, 555, 564, 574, 577, 598, 610, 637, 656, 777, 796, 812, 816, 865, 907, 910, 927, 933, 953, 956, 994, 1008, 1025, 1031, 1043, 1094, 1100, 1112, 1121, 3421, 3423, 3424, 3435, 3454, 3460, 3477, 3491, 3598, 3600, 3614, 3624], "ζ = 1/2": [70, 70, 84, 84, 106, 106, 137, 137, 181, 181, 192, 192, 206, 206, 244, 244, 247, 247, 258, 258, 280, 280, 285, 285, 293, 293, 306, 306, 323, 323, 346, 346, 379, 379, 433, 433, 459, 459, 474, 474, 478, 478, 494, 494, 508, 508, 529, 529, 548, 548, 554, 554, 569, 569, 602, 602, 644, 644, 794, 794, 806, 806, 894, 894, 916, 916, 938, 938, 973, 973, 1020, 1020, 1041, 1041, 1094, 1094, 1115, 1115, 3424, 3424, 3428, 3428, 3460, 3460, 3485, 3485, 3599, 3599, 3618, 3618]}, "(0, 0, ζ)": {"ζ = 0": [0, 0, 0, 83, 87, 96, 125, 127, 162, 174, 179, 210, 219, 219, 227, 236, 239, 243, 265, 268, 277, 279, 282, 300, 303, 306, 309, 319, 328, 331, 334, 339, 344, 351, 426, 436, 463, 465, 466, 467, 476, 481, 491, 493, 494, 506, 508, 514, 540, 549, 560, 563, 567, 581, 617, 631, 638, 664, 772, 786, 816, 824, 850, 904, 915, 929, 933, 948, 969, 983, 1006, 1026, 1031, 1043, 1096, 1106, 1124, 1129, 3419, 3421, 3421, 3424, 3447, 3458, 3459, 3475, 3597, 3606, 3627, 3633], "ζ = 1/4*": [28, 30, 46, 73, 78, 112, 115, 133, 154, 170, 183, 207, 216, 225, 228, 229, 238, 244, 263, 264, 276, 281, 289, 298, 302, 305, 311, 320, 327, 330, 335, 341, 344, 350, 427, 433, 462, 462, 468, 470, 476, 479, 488, 493, 499, 501, 510, 519, 542, 550, 556, 558, 572, 580, 619, 628, 643, 661, 774, 783, 818, 824, 855, 889, 923, 929, 936, 947, 970, 979, 1010, 1024, 1032, 1040, 1097, 1104, 1125, 1128, 3419, 3420, 3422, 3424, 3448, 3453, 3464, 3473, 3598, 3605, 3628, 3633], "ζ = 1/2": [52, 52, 58, 58, 88, 88, 137, 137, 149, 149, 197, 197, 223, 223, 230, 230, 236, 236, 263, 263, 279, 279, 297, 297, 301, 301, 315, 315, 328, 328, 341, 341, 345, 345, 429, 429, 460, 460, 472, 472, 476, 476, 489, 489, 500, 500, 517, 517, 548, 548, 554, 554, 578, 578, 623, 623, 652, 652, 778, 778, 822, 822, 870, 870, 927, 927, 942, 942, 974, 974, 1018, 1018, 1036, 1036, 1100, 1100, 1127, 1127, 3419, 3419, 3423, 3423, 3450, 3450, 3469, 3469, 3601, 3601, 3631, 3631]}}, "density_of_states": {"bin_width_cm-1": 200, "percent_of_modes": [14, 24, 22, 7, 11, 9, 0, 0, 0, 0, 0, 0, 0, 0, 0, 0, 0, 10, 4]}, "mean_frequency_cm-1": 907, "mean_frequency_by_element_cm-1": {"Li": 415, "Sn": 195, "O": 417, "H": 1680}, "debye_temperature_of_the_mean_frequency_K": 1740, "widest_gap_cm-1": 2290, "branch_groups": [{"branches": 34, "range_cm-1": [0, 391], "kinetic_energy_percent": {"O": 66, "Li": 15, "Sn": 15}}, {"branches": 24, "range_cm-1": [426, 670], "kinetic_energy_percent": {"O": 50, "Li": 28, "H": 19}}, {"branches": 4, "range_cm-1": [771, 824], "kinetic_energy_percent": {"H": 92}}, {"branches": 12, "range_cm-1": [850, 1052], "kinetic_energy_percent": {"H": 94}}, {"branches": 4, "range_cm-1": [1090, 1129], "kinetic_energy_percent": {"H": 94}}, {"branches": 8, "range_cm-1": [3419, 3493], "kinetic_energy_percent": {"H": 94}}, {"branches": 4, "range_cm-1": [3597, 3633], "kinetic_energy_percent": {"H": 94}}], "zero_point_energy_meV_per_atom": 168.6, "vibrational_free_energy_meV_per_atom": {"50 K": 169, "100 K": 168, "200 K": 162, "298 K": 152, "600 K": 95, "1000 K": -27}, "vibrational_entropy_J_per_K_mol_atoms": {"50 K": 0.7, "100 K": 2.7, "200 K": 7.6, "298 K": 12.3, "600 K": 23.8, "1000 K": 33.9}, "isochoric_heat_capacity_J_per_K_mol_atoms": {"50 K": 1.5, "100 K": 4.6, "200 K": 10.0, "298 K": 13.6, "600 K": 18.7, "1000 K": 21.0}, "isochoric_specific_heat_at_298_K_J_per_g_K": 0.872, "mean_on_site_force_constant_N_per_m": {"Li": 79, "Sn": 466, "O": 377, "H": 260}, "rms_displacement_along_one_axis_at_298_K_Å": {"Li": 0.123, "Sn": 0.083, "O": 0.105, "H": 0.158}, "rms_displacement_along_one_axis_at_0_K_Å": {"Li": 0.085, "Sn": 0.035, "O": 0.063, "H": 0.133}, "rms_displacement_by_axis_at_298_K_Å": {"Li": {"a": 0.111, "b": 0.138, "c": 0.116}, "Sn": {"a": 0.078, "b": 0.087, "c": 0.083}, "O": {"a": 0.101, "b": 0.109, "c": 0.105}, "H": {"a": 0.159, "b": 0.161, "c": 0.158}}}, "ground_state": {"method": "r²SCAN", "program": "dft", "energy_above_hull_meV_per_atom": 0, "magnetic_order": "none"}, "notes_on_the_results": {"notes": ["The zone's boundary is listed only where a wave doubles the cell. The softest mode there has 52% of its kinetic energy on Sn and 41% on O, and moves the atoms mostly along b."]}, "run_times": {"this_property": ["r²SCAN single point (30 atoms, 64 k-points): 20 s on 4 vCPUs (AMD EPYC).", "r²SCAN single point, 212 runs: from 6 s (30 atoms, 64 k-points) to 26 s (60 atoms, 32 k-points) on 16 vCPUs, summing to 57 min.", "r²SCAN DFPT permittivity and Born charges with their ground state (30 atoms, 36 k-points, further k-points of its own for the field's response): 14 s on 16 vCPUs (AMD EPYC).", "phonopy, phonon spectrum and thermal properties from given force constants (30 atoms): 30 s on 4 vCPUs (Intel Xeon).", "phonopy, phonon density of states from given force constants (30 atoms): 9 s on 4 vCPUs (Intel Xeon).", "phonopy, phonon dispersion from given force constants (30 atoms): 2 s on 4 vCPUs (Intel Xeon).", "Together these used 15 vCPU-hours."]}}